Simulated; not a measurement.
{"formula": "TaNb2Se6", "space_group": "C2/m", "property": "electric field gradients and quadrupole couplings", "method": {"name": "r²SCAN+rVV10", "program": "dft", "known_error": "In our tests on 74 crystals, none a known magnet or with a U, 83 quadrupole couplings lay typically 10% from the measured ones, but small ones can be far off, and in four salts with nearly degenerate d orbitals Fe's Mössbauer splittings were mostly 1.6 to 3 times too large."}, "notes": ["The gradients are for atoms at rest. Vzz is the tensor's principal value of largest size. A coupling is the size of eQVzz/h, for the isotope's tabulated quadrupole moment Q (Stone, IAEA, INDC(NDS)-0833, 2021). A site's number counts its element's sites in the structure's order.", "Spin–orbit coupling is left out, which can move the gradients at and beside Ta. In our tests it moved some heavy elements' by next to nothing, and Bi's in Bi₂Se₃ by over half.", "The gradients are those of the magnetic state, whose order, uneven filling of the orbitals or slight distortion can give a site a gradient or an asymmetry that the structure's symmetry forbids. Where it makes a site's atoms differ, the largest is given. An NQR line leaves out the hyperfine field of that order, which would split it."], "caution": "Some of these results are doubtful; see the notes after them.", "values": {"sites": {"Ta": {"Vzz_1e21_V_per_m2": -16.8, "asymmetry": 0.21, "isotope": "181Ta", "quadrupole_coupling_size_MHz": 1291, "highest_NQR_line_MHz": 275}, "Nb": {"Vzz_1e21_V_per_m2": -6.96, "asymmetry": 0.3, "Vzz_axis": "at 39° to its shortest bond (to Se)", "isotope": "93Nb", "quadrupole_coupling_size_MHz": 53.9, "highest_NQR_line_MHz": 8.91}, "Se1": {"Vzz_1e21_V_per_m2": -3.83, "asymmetry": 0.58}, "Se2": {"Vzz_1e21_V_per_m2": -3.66, "asymmetry": 0.16}, "Se3": {"Vzz_1e21_V_per_m2": -4.13, "asymmetry": 0.5}}}, "structure": {"cell": {"a": 13.887, "b": 3.491, "c": 8.776, "beta": 110.15}, "sites": [["Ta", "2a", 0, 0, 0], ["Nb", "4i", 0.3242, 0, 0.6495], ["Se", "4i", 0.027, 0, 0.3064], ["Se", "4i", 0.3144, 0, 0.3529], ["Se", "4i", 0.3582, 0, 0.9709]], "relaxed_in": "r²SCAN+rVV10", "starting_structure": "a calculated one from the Alexandria database"}, "ground_state": {"method": "r²SCAN+rVV10", "program": "dft", "energy_above_hull_meV_per_atom": 31, "magnetic_order": "antiferromagnetic", "kind_of_order_is_decided_in_this_method": false}, "notes_on_the_results": {"notes": ["By Löwdin's projections, Nb's d orbitals hold 4.12 electrons, and dxy + dx²−y² − (dxz + dyz)/2 − dz² is −0.15, with z along the axis of Vzz. These counts move charge from anions to cations, so they compare only between sites with like neighbours, and to about 0.03 electron. A positive imbalance makes Vzz more positive, but uneven p orbitals, which aren't counted, often outweigh it.", "At Ta, Se1, Se2 and Se3, a coarser mesh of k-points may change the gradient by up to a quarter, or by 0.04 × 10²¹ V/m² where it is small.", "The remaining notes are on the crystal's structure and ground state.", "The magnetic order is undecided, since the lowest states are too close to rank with confidence. Only some starts reach its moments, and DFT often gives such a metal moments that the real one lacks, so this one's may not be real."]}, "run_times": {"this_property": ["r²SCAN+rVV10 single point with electric field gradients, 2 runs (18 atoms, spin-polarised): 83 s (245 k-points) and 3.1 min (486 k-points) on 16 vCPUs (AMD EPYC).", "r²SCAN+rVV10 single point (18 atoms, 240 k-points, spin-polarised): 2.7 min on 16 vCPUs (AMD EPYC).", "Together these used 1.9 vCPU-hours."]}}